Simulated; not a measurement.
{"material": "amorphous SiO₂/largely crystalline HfO₂ with an oxide layer of 75% Lu and 25% Al", "family": "dipole layers between amorphous silica and largely crystalline hafnia", "design": {"dopant": "Al", "codopant": "Lu", "share": 75}, "added_cations_1e14_per_cm2": {"Al": 1.81, "Lu": 5.44}, "method": "Learned potentials made this structure. NEP89 quenched the two films, and PET-MAD relaxed them, and then, with every mass set to 25 u, melted the middle of the stack at 5000 K, held it at 3200 K for 4.5 ps, cooled it to 1400 K in 9 ps and then to 100 K, and relaxed it. r²SCAN at 500 eV (PAW, Γ point, dipole correction) then relaxed it for up to 12 steps, towards 0.12 eV/Å. Atoms tagged 0 stayed where the potentials put them, and those tagged 2 moved as one body. The undoped stacks' and crystalline oxides' values were calculated beforehand in the DFT code, with the same PAW files. A threshold shift is the vacuum step of a blank, which is the same stack with a layer of HfO₂, less this stack's.", "check_against_measurements": "This method missed its check: for six elements, differences between mean shifts were 0.32 V off, where 0.25 was allowed and predicting no change gives 0.44. That supports a large change's direction, and not its size. The other quantities are unchecked. Measured with Al alone, in other stacks: +40 mV for each 10¹⁴/cm² (Suarez-Segovia et al., IEEE Electron Device Letters), and +0.12 V for 0.56 nm of its oxide (Zheng et al., IEEE Transactions on Electron Devices, 2022). No measured shift was compared for Lu.", "limits": "There is no silicon channel, gate metal or fixed charge, and the layer was put at the interface by hand. The potentials have no explicit long-range electrostatics. PET-MAD's energies favour large dipoles more than r²SCAN's do, so it probably exaggerates differences between layers. The slab's free faces can set its gap. The melt's height is fixed by an assumed volume for each oxide, which the added thickness mostly repeats.", "note": "This is one small glass. Its step scatters from glass to glass by 0.6 to 1.2 V, depending on the layer, so only the mean of many is a prediction. A state's shares are as the DFT code divides it among the atoms, and another division would give other shares.", "zero_of_the_shifts": "The blank only adds HfO₂ to HfO₂, which should shift nothing, yet its vacuum step lies 0.26 ± 0.05 V from that of the stack with no layer, for an unknown cause. So the zero of these shifts is unsure by about that much, and those from the blank were mostly more negative than the measured ones. This layer's mean shift is negative from the blank and positive from the stack with no layer, so the calculation doesn't show which way it moves a threshold.", "threshold_shift_of_all_cells_V": {"mean": -0.116, "standard_error": 0.075, "cells": 128, "mean_from_the_stack_with_no_layer": 0.149}, "r2SCAN": {"vacuum_step_hafnia_less_silica_eV": -1.192, "slab_gap_eV": 4.338, "highest_filled_state_shares": {"O": 0.92, "Si": 0.01, "Hf": 0.01, "Lu": 0.05, "Al": 0.01}, "lowest_empty_state_shares": {"O": 0.4, "Si": 0.0, "Hf": 0.59, "Lu": 0.0, "Al": 0.0}, "threshold_shift_V": -0.173, "largest_force_left_eV_per_angstrom": 0.07, "dopants": {"Al": {"effective_coordination_number": 4.43, "oxygen_bond_angstrom": 1.827, "share_of_its_oxygens_on_Si": 0.33, "share_of_its_oxygens_on_Hf": 0.44}, "Lu": {"effective_coordination_number": 5.17, "oxygen_bond_angstrom": 2.213, "share_of_its_oxygens_on_Si": 0.38, "share_of_its_oxygens_on_Hf": 0.58}}, "Si_O_Si_bridges": 44, "oxygens_on_one_Si": 9, "O_O_bonds": 0}, "structure_from_the_learned_potentials": {"cell_angstrom": [10.5, 10.5, 29.0], "elements": "O O O O O Si Si O Si Si Si Si O O O O O O Si O O O Si O Si Si O Si Si O O O O O O Si O O O O Si O O O O Si Si Si O O O Si Si Si O O O O O O O Si O O O Si O O Si Si O O Hf O O O Hf Hf O O O O Hf O O Hf O O Hf O Hf O O O Hf O O O O O Hf Hf O O O O O O O Hf O O O O O O O Hf Hf Hf Hf O O O O O Hf O O Hf Hf O O Hf Hf O O Hf Hf O Hf Hf O O Lu O O O O O O Lu Lu Al O O Al Lu O Lu Lu O O O", "tags": "00011101110100101100001110110011101000110001010010101100001001111000111112211211212111211122221112222112222221121112112221112222221211211211122111111111111111111111", "positions_angstrom": [[0.65, 7.372, 8.921], [7.923, 1.244, 9.15], [8.606, 9.774, 6.137], [2.244, 2.715, 13.47], [3.075, 10.301, 11.113], [7.889, 6.694, 10.286], [7.054, 9.508, 6.58], [5.25, 9.933, 12.528], [8.008, 2.856, 9.582], [5.297, 6.242, 12.055], [3.577, 5.791, 7.512], [0.79, 9.143, 14.732], [9.646, 9.429, 8.445], [1.666, 3.479, 5.585], [8.934, 7.926, 10.438], [0.365, 2.667, 7.683], [0.197, 3.665, 12.432], [1.459, 6.323, 11.415], [6.63, 6.561, 7.315], [2.725, 1.775, 7.207], [2.504, 6.864, 6.913], [7.392, 6.573, 8.76], [1.644, 3.007, 11.999], [1.152, 1.518, 11.51], [5.695, 3.062, 11.698], [6.426, 0.661, 8.887], [5.52, 0.338, 10.125], [9.262, 4.454, 11.96], [10.016, 9.482, 6.877], [9.395, 3.806, 5.812], [9.016, 3.066, 10.824], [8.67, 5.37, 10.73], [0.716, 8.06, 13.471], [0.58, 0.2, 6.694], [6.502, 3.177, 10.303], [1.262, 1.297, 7.696], [8.175, 3.65, 8.125], [7.003, 2.709, 5.886], [5.309, 4.552, 12.323], [3.988, 6.316, 11.116], [0.353, 3.848, 6.536], [1.536, 0.612, 9.125], [5.041, 6.431, 7.604], [3.686, 1.871, 15.983], [3.737, 4.37, 6.766], [0.818, 6.507, 12.952], [5.783, 1.675, 6.195], [3.136, 2.977, 6.201], [6.36, 2.348, 13.022], [4.432, 2.27, 5.468], [4.415, 2.019, 11.676], [7.929, 3.869, 6.539], [2.662, 5.564, 10.581], [1.581, 0.188, 10.657], [6.676, 9.743, 8.153], [6.801, 7.912, 6.41], [5.627, 1.62, 7.83], [6.175, 0.134, 5.753], [5.287, 7.176, 13.361], [0.434, 5.36, 7.153], [0.163, 8.031, 6.46], [10.222, 8.523, 9.661], [0.569, 9.412, 10.735], [6.576, 6.777, 11.214], [9.781, 5.934, 12.877], [0.928, 6.899, 7.366], [2.892, 5.455, 8.943], [7.207, 5.324, 6.428], [4.555, 0.351, 11.419], [7.347, 3.059, 14.126], [2.472, 3.978, 11.01], [7.755, 8.566, 13.947], [8.647, 10.343, 19.381], [1.666, 0.029, 21.519], [10.41, 8.135, 23.529], [8.521, 3.658, 17.828], [6.785, 7.506, 17.899], [3.413, 1.446, 22.002], [10.361, 10.494, 14.443], [3.779, 4.759, 15.64], [6.914, 0.076, 23.474], [1.909, 6.241, 17.717], [10.411, 6.694, 22.006], [4.891, 8.859, 17.662], [6.951, 9.151, 19.29], [8.709, 5.044, 19.373], [5.161, 7.809, 21.715], [5.22, 1.062, 17.888], [3.404, 7.646, 18.371], [1.856, 3.701, 17.717], [5.162, 9.282, 23.104], [8.673, 5.281, 21.52], [3.412, 0.077, 23.475], [8.659, 7.807, 21.718], [1.589, 10.256, 19.35], [1.814, 8.763, 17.886], [10.387, 1.089, 19.814], [6.908, 8.135, 23.532], [5.162, 2.56, 21.712], [6.914, 5.325, 23.474], [5.162, 4.032, 23.103], [1.698, 4.955, 19.418], [4.95, 6.237, 17.826], [10.415, 5.326, 23.479], [3.412, 5.327, 23.477], [3.413, 8.137, 23.53], [8.673, 0.029, 21.52], [1.664, 5.279, 21.52], [10.414, 0.075, 23.477], [1.503, 4.916, 15.916], [10.451, 3.91, 19.504], [8.663, 2.558, 21.717], [3.498, 3.825, 19.582], [6.913, 1.181, 19.885], [8.675, 6.652, 18.139], [1.662, 7.807, 21.719], [3.406, 6.368, 19.925], [3.432, 2.351, 18.06], [3.411, 6.697, 22.004], [6.91, 6.696, 22.006], [1.663, 9.282, 23.105], [0.397, 3.201, 15.747], [6.924, 3.86, 19.75], [10.175, 9.127, 19.036], [5.167, 0.033, 21.519], [10.414, 2.885, 23.527], [8.663, 9.281, 23.104], [6.911, 2.886, 23.528], [1.665, 2.558, 21.715], [1.665, 4.031, 23.104], [0.11, 7.462, 17.776], [3.415, 2.885, 23.529], [8.457, 0.987, 17.697], [5.162, 10.232, 19.416], [6.912, 1.448, 22.004], [1.782, 1.069, 17.866], [0.132, 6.431, 19.746], [8.666, 4.031, 23.104], [5.196, 4.967, 19.47], [6.773, 6.416, 19.792], [6.96, 2.449, 18.268], [10.414, 1.444, 22.003], [5.164, 5.282, 21.518], [3.442, 1.152, 19.81], [4.046, 10.268, 16.034], [8.317, 1.907, 14.724], [10.355, 8.451, 15.915], [6.791, 6.214, 16.155], [10.338, 5.949, 16.259], [2.312, 9.507, 15.109], [5.375, 3.709, 17.692], [4.146, 3.102, 14.406], [8.578, 7.0, 15.201], [6.003, 8.81, 13.628], [6.267, 3.722, 15.147], [8.253, 4.071, 13.236], [5.449, 5.017, 16.33], [8.046, 10.194, 15.342], [1.663, 5.656, 14.049], [10.473, 2.072, 14.114], [10.431, 2.478, 17.872], [3.433, 9.123, 19.772], [5.834, 9.929, 15.048], [7.905, 8.618, 16.703]]}, "structure_after_r2SCAN": {"cell_angstrom": [10.5, 10.5, 29.0], "elements": "O O O O O Si Si O Si Si Si Si O O O O O O Si O O O Si O Si Si O Si Si O O O O O O Si O O O O Si O O O O Si Si Si O O O Si Si Si O O O O O O O Si O O O Si O O Si Si O O Hf O O O Hf Hf O O O O Hf O O Hf O O Hf O Hf O O O Hf O O O O O Hf Hf O O O O O O O Hf O O O O O O O Hf Hf Hf Hf O O O O O Hf O O Hf Hf O O Hf Hf O O Hf Hf O Hf Hf O O Lu O O O O O O Lu Lu Al O O Al Lu O Lu Lu O O O", "tags": "00011101110100101100001110110011101000110001010010101100001001111000111112211211212111211122221112222112222221121112112221112222221211211211122111111111111111111111", "positions_angstrom": [[0.65, 7.372, 8.921], [7.923, 1.244, 9.15], [8.606, 9.774, 6.137], [2.306, 2.659, 13.425], [3.122, 10.186, 11.06], [7.961, 6.605, 10.266], [7.054, 9.508, 6.58], [5.316, 9.648, 12.423], [7.972, 2.844, 9.541], [5.397, 5.993, 12.075], [3.577, 5.791, 7.512], [1.072, 8.741, 14.567], [9.646, 9.429, 8.445], [1.666, 3.479, 5.585], [8.922, 7.902, 10.427], [0.365, 2.667, 7.683], [0.287, 3.566, 12.242], [1.497, 6.092, 11.252], [6.63, 6.561, 7.315], [2.725, 1.775, 7.207], [2.504, 6.864, 6.913], [7.392, 6.573, 8.76], [1.744, 2.935, 11.938], [1.235, 1.381, 11.566], [5.8, 2.893, 11.577], [6.426, 0.661, 8.887], [5.532, 0.329, 10.134], [9.342, 4.351, 11.887], [10.016, 9.482, 6.877], [9.395, 3.806, 5.812], [8.932, 3.009, 10.82], [8.853, 5.333, 10.647], [1.01, 7.857, 13.186], [0.58, 0.2, 6.694], [6.406, 3.157, 10.112], [1.262, 1.297, 7.696], [8.175, 3.65, 8.125], [7.003, 2.709, 5.886], [5.441, 4.312, 12.324], [4.085, 6.09, 11.146], [0.353, 3.848, 6.536], [1.536, 0.612, 9.125], [5.041, 6.431, 7.604], [3.855, 1.271, 15.686], [3.737, 4.37, 6.766], [0.992, 6.291, 12.808], [5.783, 1.675, 6.195], [3.136, 2.977, 6.201], [6.798, 2.072, 12.546], [4.432, 2.27, 5.468], [4.506, 1.83, 11.834], [7.929, 3.869, 6.539], [2.768, 5.391, 10.548], [1.626, 0.095, 10.625], [6.676, 9.743, 8.153], [6.801, 7.912, 6.41], [5.627, 1.62, 7.83], [6.175, 0.134, 5.753], [5.406, 6.937, 13.365], [0.434, 5.36, 7.153], [0.163, 8.031, 6.46], [10.205, 8.5, 9.652], [0.577, 9.376, 10.721], [6.67, 6.539, 11.228], [9.918, 5.792, 12.828], [0.928, 6.899, 7.366], [2.892, 5.455, 8.943], [7.207, 5.324, 6.428], [4.628, 0.158, 11.429], [7.583, 2.679, 13.843], [2.637, 3.774, 10.904], [8.003, 8.13, 13.65], [8.853, 9.66, 19.013], [1.885, -0.692, 21.147], [10.629, 7.413, 23.157], [8.711, 2.976, 17.463], [7.026, 6.833, 17.556], [3.632, 0.724, 21.63], [10.663, 10.111, 14.342], [3.958, 4.213, 15.349], [7.133, -0.645, 23.102], [2.106, 5.583, 17.326], [10.63, 5.973, 21.634], [5.127, 8.195, 17.304], [7.165, 8.462, 18.956], [8.911, 4.342, 19.012], [5.38, 7.088, 21.343], [5.407, 0.401, 17.548], [3.614, 6.985, 18.002], [2.075, 3.053, 17.354], [5.381, 8.561, 22.732], [8.892, 4.559, 21.148], [3.631, -0.645, 23.103], [8.878, 7.085, 21.346], [1.784, 9.573, 18.994], [2.0, 8.078, 17.586], [10.578, 0.401, 19.45], [7.127, 7.414, 23.16], [5.381, 1.839, 21.34], [7.133, 4.604, 23.102], [5.381, 3.31, 22.731], [1.904, 4.293, 19.043], [5.17, 5.575, 17.48], [10.634, 4.604, 23.107], [3.631, 4.606, 23.105], [3.632, 7.415, 23.158], [8.892, -0.692, 21.148], [1.884, 4.558, 21.148], [10.633, -0.647, 23.105], [1.707, 4.344, 15.545], [10.662, 3.234, 19.129], [8.882, 1.836, 21.345], [3.7, 3.146, 19.255], [7.136, 0.493, 19.503], [8.885, 5.962, 17.824], [1.881, 7.086, 21.347], [3.614, 5.689, 19.544], [3.605, 1.7, 17.749], [3.63, 5.975, 21.632], [7.129, 5.975, 21.634], [1.882, 8.56, 22.733], [0.514, 2.678, 15.461], [7.124, 3.155, 19.394], [10.367, 8.447, 18.7], [5.386, -0.688, 21.147], [10.633, 2.163, 23.155], [8.882, 8.559, 22.732], [7.13, 2.165, 23.156], [1.884, 1.836, 21.343], [1.884, 3.309, 22.732], [0.296, 6.806, 17.411], [3.634, 2.164, 23.157], [8.665, 0.296, 17.287], [5.383, 9.54, 19.061], [7.13, 0.726, 21.632], [1.973, 0.411, 17.541], [0.36, 5.749, 19.386], [8.885, 3.31, 22.732], [5.399, 4.288, 19.112], [6.982, 5.71, 19.438], [7.147, 1.788, 17.898], [10.633, 0.723, 21.631], [5.382, 4.56, 21.146], [3.654, 0.454, 19.459], [4.407, 9.712, 15.777], [8.554, 1.488, 14.335], [10.579, 7.964, 15.625], [6.991, 5.58, 15.798], [10.521, 5.396, 15.873], [2.599, 9.017, 14.944], [5.564, 3.054, 17.351], [4.316, 2.533, 14.167], [8.743, 6.378, 14.775], [6.28, 8.51, 13.427], [6.407, 3.096, 14.88], [8.38, 3.994, 13.247], [5.631, 4.426, 16.024], [8.452, 9.65, 15.175], [1.877, 5.407, 13.82], [10.638, 1.607, 13.788], [10.643, 1.821, 17.5], [3.667, 8.43, 19.411], [6.242, 9.612, 14.837], [8.141, 7.956, 16.39]]}, "run_times": ["melt and quench of 2 cells with the learned potential PET-MAD, 64 runs (164 atoms): 2,341 to 5,345 s each on 4 vCPUs (AMD EPYC, Intel Xeon).", "r²SCAN relaxation, 128 runs (164 atoms): 129 to 1,800 s each on 16 vCPUs (AMD EPYC, Intel Xeon).", "HSE06 single point, 4 runs (164 atoms): 453 to 1,175 s each on 16 vCPUs (AMD EPYC, Intel Xeon)."]}